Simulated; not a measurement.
{"formula": "BeGeCl4", "space_group": "Cmcm", "property": "spin–orbit splittings at the band edges", "method": {"name": "r²SCAN with spin–orbit coupling", "program": "dft", "known_error": "In our tests on 11 semiconductors with no atom heavier than tellurium, r²SCAN's split-off energies were typically 5% under the measured ones (in Carrier and Wei, arXiv:cond-mat/0403409), while its gaps are usually too narrow, and its spin splittings have had only one test against measurement (Sakano et al., arXiv:1205.3005)."}, "notes": ["The bands, and so the gap, were made self-consistent with spin–orbit coupling, with no atom moved.", "The crystal has an inversion, which with time reversal keeps every level twofold, so no band's spins are split.", "Coordinates of k are in the reciprocal axes of the conventional cell.", "The remaining notes are on the crystal's structure and ground state.", "The gap of a halide in r²SCAN+rVV10 is typically 25 to 35% too narrow, by our tests."], "values": {"r²SCAN_gap_without_the_coupling_eV": 4.25, "r²SCAN_gap_with_the_coupling_eV": 4.23, "valence_top_at": "near k = (0.6, 0.02, 0.44)", "conduction_bottom_at": "near k = (0.58, 0, 0)", "valence_spin_splitting_meV": 0, "valence_spin_splitting_coefficient_α_eV_Å": 0, "conduction_spin_splitting_meV": 0, "conduction_spin_splitting_coefficient_α_eV_Å": 0}, "structure": {"cell": {"a": 8.456, "b": 7.584, "c": 8.973}, "sites": [["Be", "4c", 0, 0.1104, 0.25], ["Ge", "4c", 0, 0.5225, 0.25], ["Cl", "8f", 0, 0.2854, 0.0713], ["Cl", "8g", 0.1882, 0.9562, 0.25]], "relaxed_in": "r²SCAN+rVV10", "starting_structure": "a calculated one from the Alexandria database"}, "ground_state": {"method": "r²SCAN+rVV10", "program": "dft", "energy_above_hull_meV_per_atom": 61, "magnetic_order": "none"}, "notes_on_the_results": {"notes": ["Without the coupling, neither edge is a threefold level that lies clear of the other bands, so no split-off energy is given."]}, "run_times": {"this_property": ["r²SCAN single point, 2 runs (12 atoms): 9 s (32 k-points) and 17 s (144 k-points) on 4 vCPUs (Intel Xeon).", "r²SCAN single point with band energies, 3 runs (12 atoms, 32 k-points): from 15 s (bands at 36 k-points) to 20 s (bands at 53 k-points) on 4 vCPUs (Intel Xeon), summing to 53 s.", "r²SCAN+SOC single point with band energies (12 atoms, 32 k-points, with a search for the band edges over many further k-points): 7 s on 16 vCPUs (AMD EPYC).", "Together these used 7.1 vCPU-minutes."]}}